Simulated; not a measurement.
{"formula": "Si3N4", "space_group": "Fd-3m", "property": "vacancy", "of": {"defect": "Si vacancy", "site": ["Si", "16d", 0.5, 0.5, 0.5], "charge": 0}, "method": {"name": "r²SCAN supercell, relaxed in a fixed cell", "program": "dft", "known_error": "In 25 pure metals the vacancy's energy was 0.3 eV from the measured one on average and up to 1.1 eV off, and five vacancies other than O's in compounds with a gap were 0.2 to 1.1 eV too low; no alloy or metallic compound was checked, and of magnetic compounds only two oxides, whose O vacancies were 0.3 and 0.9 eV too high."}, "notes": ["It is in a supercell of 112 atoms that repeats every 10.9 Å.", "In the compound the chemical potential of Si is at most its element's, and wherever it is lower, the vacancy costs less by as much.", "Only the neutral defect was calculated, though in a crystal with a gap a charged one may cost less.", "An element's sites are numbered in the order in which the structure lists them.", "The remaining notes are on the crystal's structure and ground state.", "The gap in r²SCAN is typically 20 to 30% too narrow, by our tests."], "caution": "Some of these results are doubtful; see the notes after them.", "structure": {"origin_choice": 2, "cell": {"a": 7.73}, "sites": [["Si", "8a", 0.125, 0.125, 0.125], ["Si", "16d", 0.5, 0.5, 0.5], ["N", "32e", 0.2574, 0.2574, 0.2574]], "relaxed_in": "r²SCAN", "starting_structure": "a calculated one from the Open Quantum Materials Database"}, "values": {"formation_energy_with_its_atom_put_in_its_element_eV": 9.8, "the_same_with_no_atom_moved_eV": 10.88, "element_as": "Si (space group Fd-3m)", "change_of_net_moment_muB": 0.0}, "ground_state": {"method": "r²SCAN", "program": "dft", "energy_above_hull_meV_per_atom": 161, "magnetic_order": "none"}, "notes_on_the_results": {"notes": ["Of the sites that DFT relaxed, the cheapest is Si2.", "Relaxing moves the nearest atoms: 6 N by 0.12 Å outwards on average.", "Some of its spins oppose each other, with up to 0.4 μB on one atom. The crystal's gap in r²SCAN is 4.03 eV, and the vacancy leaves 4.0 empty states in it, about 1.1 eV above the valence band. Its filled levels lie up to about 0.1 eV above the valence band.", "Many real oxides, nitrides and halides trap a hole on one or two anions beside a cation's vacancy, and a functional without exact exchange tends to spread it. So such a vacancy's empty levels may lie much deeper in the gap, and nothing here shows that it is a shallow acceptor.", "A learned potential (PET-OMat) gave DFT its first guess, and found no other low minimum by pushing the atoms around this vacancy. Six further starting structures for DFT, on one of the sites, had a new bond or two between the vacancy's anions, or one anion moved into the empty site. Those gave no clearly lower form. Also relaxed: Si2 from a starting structure with bonded anions, 0.05 eV higher (its largest move is N's 0.14 Å and its highest filled level lies about 0.4 eV above the valence band); Si2 from a starting structure with bonded anions, 1.06 eV higher (its largest move is N's 0.69 Å, its shortest new contact is N–N at 1.44 Å and its highest filled level lies about 0.7 eV above the valence band); Si2 from a starting structure with an anion in the empty site, 1.31 eV higher (its largest move is N's 1.11 Å, its shortest new contact is N–N at 1.56 Å and its highest filled level lies about 0.9 eV above the valence band). A further site was relaxed only with that potential, which puts Si1 higher, though it can misrank them.", "The remaining notes are on the crystal's structure and ground state.", "The crystal lies 161 meV per atom above another structure of this formula, a measured one (COD 2102550) in space group P6_3/m."]}, "run_times": {"this_property": ["The learned potential PET-OMat, relaxations of a supercell with a vacancy (111 atoms, 2 defect positions): 90 s on 16 vCPUs (Intel Xeon).", "r²SCAN relaxation in a fixed cell, 18 runs (2×2×2 k-mesh): from 17 s (111 atoms, spin-polarised, 4 steps) to 2.9 min (111 atoms, spin-polarised, 6 steps) on 16 vCPUs, summing to 19 min.", "r²SCAN single point, 29 runs (111 atoms, spin-polarised): from 23 s to 86 s (both of those: 2×2×2 k-mesh) on 16 vCPUs (Intel Xeon), summing to 24 min.", "r²SCAN single point, 2 runs (14 atoms): 2 s (4×4×4 k-mesh) and 3 s (128 k-points) on 4 vCPUs (Intel Xeon).", "Together these used 12 vCPU-hours.", "Its runs, timed or not, include those on the perfect crystal, but not any shared ones behind its element's energy."]}}